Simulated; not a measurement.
{"formula": "MoTe2", "space_group": "P6_3/mmc", "property": "a dopant's or impurity's charge states, levels and formation energy", "of": {"defect": "interstitial Na"}, "series": ["Guests between the atoms in MoTe2 (P6_3/mmc)", "Na between the atoms in different crystals"], "results": {"r²SCAN+rVV10": {"method": {"name": "r²SCAN+rVV10 supercell at one k-point, searched from several starting structures in PBEsol, corrected for its size, and set against HSE06's band edges, with the energies of the states that are stable or nearly so from a larger supercell of 114 atoms at four k-points", "program": "VASP 6.6.1 for the supercells and the alignment of the band edges, and our DFT code for the host's permittivities, gap in HSE06 and competing phases, with our own scripts for the search, the relaxations and the size correction", "known_error": "As it's run here, against 10 measured levels of interstitials (all in Si or Ge), this method was 0.08 eV off on average, or 7% of the gap (18% at worst), where guessing mid-gap is 27% off. Any that it didn't find in the gap (2) count as at its edge. That passed our mark. The tests of the method as it's run here weren't blind: the calculation, and our rules for which values count, were refined after results on those cases had been seen, though nothing was fitted to them. Formation energies were checked only for 8 interstitial 3d metals in Si, and were 0.43 eV (16%) from measured ones on average, and mostly too low.", "formation_energies": "They are VASP's, all shifted by under 0.01 eV, which is our DFT code's difference from it on single points at a charge of +1, each with its own elements. That is because VASP's PAW files here are lighter."}, "values": {"host_band_gap_in_HSE06_eV": 1.19, "stable_charges": [1, 0], "transition_levels": [{"charges": "+1/0", "rests_on": "a hydrogen-like model with r²SCAN's band mass", "above_valence_band_eV": 1.16, "below_conduction_band_eV": 0.03, "kind": "shallow donor"}], "formation_energy_with_fermi_level_at_valence_band_top_eV": {"+1": 0.79, "0": 1.95}, "formation_energy_with_fermi_level_in_mid_gap_eV": 1.39, "growth_for_these_energies": {"favours_the_defect": "most", "chemical_potentials_from_elements_at_0_K_eV": {"Na": -1.51}, "in_equilibrium_with": ["solid NaMo₃Te₃ from the Materials Project", "solid Na₂Te from the Materials Project"]}}, "bader_charges": {"method": "Bader's partition of r²SCAN+rVV10's density in our DFT code, on VASP's structures and spins, in units of e. They are usually much smaller than formal charges.", "by_the_cell's_charge": {"+1": {"guest": 0.8, "nearest_neighbours": [{"element": "Te", "count": 6, "mean_charge": -0.44, "in_the_perfect_crystal": -0.34}]}}}, "second_code": {"method": "Our DFT code repeated the stable states in r²SCAN+rVV10 as single points on VASP's structures and spins, with its own PAW files and its own energies of the elements. It then searched each for a lower electronic state, with the spin free and the atoms held. The structures, the band edges, any change in a larger supercell and any hydrogen-like estimate are taken from the first calculation, so those aren't checked.", "formation_energy_from_the_elements_in_mid_gap": {"VASP_eV": -0.13, "dft_eV": -0.12, "difference_as_percent": 0.8}, "search_by_charge": {"+1": "It found no state more than 0.05 eV lower."}}}, "HSE06": {"method": {"name": "HSE06 supercell at one k-point, with the atoms relaxed from where r²SCAN+rVV10 left them after a search in PBEsol, and also from where the other hybrid did, and corrected for its size, with r²SCAN+rVV10's changes of energy in a larger supercell of 114 atoms at four k-points", "program": "Our DFT code, after the semilocal runs in VASP 6.6.1, with our own scripts for the search, the relaxations and the size correction", "known_error": "As it's run here, against 9 measured levels of interstitials (all in Si or Ge), this method was 0.13 eV off on average, or 12% of the gap (28% at worst), where guessing mid-gap is 26% off. Any that it didn't find in the gap (2) count as at its edge. That missed our pass mark, since it lacked over a fifth of the levels. It gave no value for 1 more. The tests of the method as it's run here weren't blind: the calculation, and our rules for which values count, were refined after results on those cases had been seen, though nothing was fitted to them."}, "values": {"host_band_gap_eV": 1.21, "stable_charges": [1, 0], "transition_levels": [{"charges": "+1/0", "above_valence_band_eV": 1.06, "below_conduction_band_eV": 0.15, "doubt": "One of its states may have a widely spread carrier, so it is less sure"}]}}, "DD-RSH-CAM": {"method": {"name": "DD-RSH-CAM supercell at one k-point, with the atoms relaxed from where r²SCAN+rVV10 left them after a search in PBEsol, and corrected for its size, with r²SCAN+rVV10's changes of energy in a larger supercell of 114 atoms at four k-points", "program": "Our DFT code, after the semilocal runs in VASP 6.6.1, with our own scripts for the search, the relaxations and the size correction", "known_error": "As it's run here, against 9 measured levels of interstitials (all in Si or Ge), this method was 0.23 eV off on average, or 20% of the gap (54% at worst), and mostly too high, where guessing mid-gap is 26% off. Any that it didn't find in the gap (2) count as at its edge. That missed our pass mark, since it lacked over a fifth of the levels. It gave no value for 1 more. The tests of the method as it's run here weren't blind: the calculation, and our rules for which values count, were refined after results on those cases had been seen, though nothing was fitted to them."}, "values": {"host_band_gap_eV": 1.14, "stable_charges": [1, 0], "transition_levels": [{"charges": "+1/0", "above_valence_band_eV": 0.98, "below_conduction_band_eV": 0.16, "doubt": "One of its states may have a widely spread carrier, so it is less sure"}]}}}, "formation_energy_from_the_elements_in_mid_gap": {"about": "The guest comes from its element at 0 K, and any atom that it replaces returns to its own, so no compound limits their chemical potentials. The Fermi level is in the middle of HSE06's gap, and each method has its own lowest charge there. The elements have r²SCAN's structures and magnetic orders in each method, but for weak moments and moves worth under 0.05 eV, and any change that r²SCAN found in a larger supercell is added in each. Unless it's noted otherwise, the r²SCAN and rev-vdW-DF2 values are VASP's, shifted by our DFT code's difference from it on single points in r²SCAN. The HSE06 value comes from the same code and supercells as its levels, with no dispersion forces. The rev-vdW-DF2 value comes from single points in VASP on r²SCAN's structures and spins, at each charge within 0.5 eV of the lowest in r²SCAN. HSE06's and rev-vdW-DF2's formation energies haven't been checked against measurements.", "r²SCAN+rVV10": {"program": "VASP, shifted towards our DFT code", "charge": 1, "energy_eV": -0.12}, "HSE06": {"program": "our DFT code", "charge": 1, "energy_eV": 0.09, "by_charge_with_fermi_level_at_valence_band_top_eV": {"+1": -0.51, "0": 0.55}}, "rev-vdW-DF2": {"program": "VASP, shifted towards our DFT code", "charge": 1, "energy_eV": 0.14}, "agreement": {"on_the_sign": "they disagree", "spread_eV": 0.26, "spread_as_percent_of_the_mean_size": 223}}, "explaining_quantities": {"about": "These are for the first supercell, and the charges that came out stable, except those whose energy is only an estimate. Each functional relaxes from the last one's structure, and stops once it's predicted to gain under 8 meV more (16 in r²SCAN, after its first step), so distances may be a few hundredths of an Å off its own minimum, or still the last one's. One k-point can split bonds that should be equal, by as much as 6% for a soft centre in a narrow gap, and so a splitting of that size doesn't show a real distortion. A guest's move off its site may be false too. Orbitals are Kohn–Sham ones at the supercell's one k-point, which misses the band edges, and count from that functional's own valence-band top with no correction for the cell's charge, so they aren't transition levels. The nearest atoms needn't all be bonded.", "host_band_edges_on_r²SCAN+rVV10's_structure_with_the_mean_potentials_aligned": {"r²SCAN+rVV10": {"valence_band_top_eV": 0.0, "conduction_band_bottom_eV": 0.86}, "HSE06": {"valence_band_top_eV": -0.25, "conduction_band_bottom_eV": 0.94}}, "host_static_permittivity_in_r²SCAN_principal_values": [8.9, 20.4, 20.4], "r²SCAN+rVV10": {"moments_and_shares": "within VASP's atomic spheres", "by_charge": {"+1": {"nearest_atoms_Å": {"Te": [2.83, 2.83, 2.84, 2.84, 2.84, 2.84]}, "largest_move_of_a_host_atom_Å": 0.16, "the_cell's_moment_μB": 0, "highest_filled_orbital": {"eV": -0.06, "percent_on_the_guest": 0}, "lowest_empty_orbital": {"eV": 1.09, "percent_on_the_guest": 0}}}}, "HSE06": {"moments_and_shares": "Hirshfeld's and Voronoi's, in our DFT code", "by_charge": {"+1": {"nearest_atoms_Å": {"Te": [2.85, 2.85, 2.85, 2.85, 2.86, 2.86]}, "largest_move_of_a_host_atom_Å": 0.16, "the_cell's_moment_μB": 0, "highest_filled_orbital": {"eV": -0.05, "percent_on_the_guest": 0}, "lowest_empty_orbital": {"eV": 1.46, "percent_on_the_guest": 1}}, "0": {"nearest_atoms_Å": {"Te": [2.84, 2.85, 2.85, 2.87, 2.88, 2.88]}, "largest_move_of_a_host_atom_Å": 0.25, "the_cell's_moment_μB": 1, "moment_on_the_guest_μB": 0.0, "highest_filled_orbital": {"percent_on_the_guest": 0}, "lowest_empty_orbital": {"eV": 1.36, "percent_on_the_guest": 1}}}}, "DD-RSH-CAM": {"moments_and_shares": "Hirshfeld's and Voronoi's, in our DFT code", "by_charge": {"+1": {"nearest_atoms_Å": {"Te": [2.85, 2.85, 2.85, 2.85, 2.86, 2.86]}, "largest_move_of_a_host_atom_Å": 0.16, "the_cell's_moment_μB": 0, "highest_filled_orbital": {"eV": -0.03, "percent_on_the_guest": 0}, "lowest_empty_orbital": {"eV": 1.4, "percent_on_the_guest": 1}}, "0": {"nearest_atoms_Å": {"Te": [2.83, 2.84, 2.84, 2.87, 2.87, 2.88]}, "largest_move_of_a_host_atom_Å": 0.25, "the_cell's_moment_μB": 1, "moment_on_the_guest_μB": 0.0, "highest_filled_orbital": {"eV": 0.47, "percent_on_the_guest": 0}, "lowest_empty_orbital": {"eV": 1.32, "percent_on_the_guest": 1}}}}}, "structure": {"host": {"relaxed_in": "r²SCAN+rVV10", "relaxed_by": "our DFT code", "cell": {"a": 3.542, "c": 14.181}, "sites": [["Mo", "2c", "1/3", "2/3", 0.25], ["Te", "4f", "1/3", "2/3", 0.6235]], "starting_structure": "a measured one from the Crystallography Open Database"}, "defect_in_r²SCAN+rVV10": {"supercell_vectors_Å": [[10.627, 0.0, 0.0], [5.313, 9.203, 0.0], [0.0, 0.0, 14.181]], "the_16_nearest_atoms_from_the_guest_by_charge_Å": {"+1": [["Te", 0.0, 2.11, -1.89], ["Te", 0.0, -2.11, 1.89], ["Te", -1.83, 1.06, 1.89], ["Te", 1.83, -1.06, -1.89], ["Te", 1.84, 1.06, 1.89], ["Te", -1.84, -1.06, -1.89], ["Mo", 0.0, 2.06, 3.62], ["Mo", 1.78, -1.03, 3.62], ["Mo", -1.78, 1.03, -3.62], ["Mo", 0.0, -2.06, -3.63], ["Mo", -1.79, -1.03, 3.63], ["Mo", 1.79, 1.03, -3.63], ["Te", 3.54, 2.04, -1.8], ["Te", 3.54, -2.04, 1.8], ["Te", -3.54, -2.04, 1.8], ["Te", -3.54, 2.04, -1.8]]}}}, "notes": {"on all the methods": ["Charges from +1 to −1 were calculated, in a supercell of 54 atoms whose images lie 10.6 Å apart. There, at one mean-value k-point, away from Γ, VASP relaxed 25 defect structures with PBEsol, and then, with r²SCAN+rVV10, the best at each charge that the defect held. A relaxation stops, often at its first step in the second functional, once it is predicted to gain under 4 meV more in the first or 8 meV in the second (16 after its first step), and that gain is counted. One that runs out of steps may have up to 50 meV left. The size correction (after Kumagai and Oba) uses a static permittivity of 9 to 20 by axis. That correction takes the crystal as uniform, and served for the search's comparisons of sites, structures and spins in PBEsol and r²SCAN+rVV10, and for relaxation energies. For the formation energies and levels it was then replaced, in each functional and supercell, by a like correction for a Gaussian charge in a stack of dielectric slabs, one for each layer, with 0.5 Å of vacuum between them and the same overall permittivities. That includes a dipole across the nearest gap between layers, whose size was matched to the far atoms' potentials. None of the tests against measurements used the slabs. Of the structures in PBEsol, 12 began from random places, at a charge of +1. Where PBEsol left other forms near the best there, the lowest few were relaxed in r²SCAN+rVV10 too. Last, two in PBEsol began from the best structure of a nearby charge. That stage found no clearly lower state that is counted. Afterwards the best structure was relaxed again in r²SCAN+rVV10 with another net moment: 2 μB at −1. Such starting structures were picked by the spins that a hybrid or a second code had found in a first pass, by close d orbitals, or by the next charge's new spin. That gave a lower state, in the first supercell by 0.26 eV at −1 (from 0 to 2 μB).", "Each layer's mean position in its plane was held, since in a supercell one defect can make whole layers slide, as it couldn't in a large crystal.", "Only its likeliest places and some random ones were calculated, so a lower one may have been missed.", "A guest that takes a host atom's site, and leaves that atom between the others, can count as this defect too, but the search often misses such forms. The values aren't compared with those of the two as separate defects, which may cost less.", "Only the nearest neighbours are listed, so longer bonds may be left out.", "Every value leaves out spin–orbit coupling, which in r²SCAN+rVV10 hardly changes the host's gap.", "The host was relaxed with its symmetry kept. On a coarser k-mesh that both codes took, VASP's gap with the supercell's PAW files differs from our DFT code's in HSE06 by −0.004 eV (−0.3%), and in DD-RSH-CAM by +0.008 eV (+0.7%).", "DD-RSH-CAM's share of exact exchange comes from the electronic permittivity in r²SCAN, and wasn't made self-consistent. Fitted to the screening in the random-phase approximation on r²SCAN's bands, its inverse range is 1.32 Å⁻¹.", "The search can still miss a lower structure. In 91 settled defects of a random sample, twelve further random starting structures at each charge that they held lowered the least energy at some Fermi level by over 0.1 eV in 11, in r²SCAN's first supercell. The median of those falls was 0.4 eV (17% of the gap), and the largest 1.9 eV. Counting unstable charges too, 27 of 424 states fell by over 0.1 eV. This record's values include no such further random structures.", "To scale any error here, 0.1 eV is 8.4% of this crystal's gap in HSE06. The tests and other runs of ours that the methods' notes cite mostly used earlier builds of the programs."], "on r²SCAN+rVV10": ["Aligned by the mean electrostatic potential, HSE06's valence-band top lies 0.25 eV below r²SCAN+rVV10's, and its conduction-band bottom 0.08 eV above r²SCAN+rVV10's, whose gap is 0.86 eV with the supercell's settings. Unless it is said below, a deep level stays put while those edges move, so its depth changes by that edge's shift.", "With r²SCAN+rVV10, VASP also relaxed the states that are stable or nearly so in a larger supercell, of 114 atoms whose images lie 15.4 Å apart, and corrected them likewise. That changed their energies by 0.00 eV at +1. In that cell they and the perfect crystal were last relaxed with four k-points in place of one, which by itself changed their energies by up to 0.01 eV. The results include those changes, while the structures are the first cell's. Any other charge takes the change of the nearest one that was repeated. Counting from the valence-band top, the first cell alone gave (+1/0) shallow, about 0.03 eV from the conduction-band bottom by a hydrogen-like model.", "The level (+1/0) is shallow: no deeper state of its electron was found by a search that began in PBEsol, and a hydrogen-like model with a calculated band mass of 0.53 free-electron masses binds it by roughly 0.03 eV.", "At a charge of +1, it has 6 Te at 2.84 Å.", "From its element at 0 K, whatever else that would form, it costs 1.51 eV less.", "With the Fermi level at the valence-band top, the formation energy is 4.08 eV at a charge of −1. By these runs that charge is never stable, and in a larger cell the defect may not keep it.", "The chemical potentials rest on energies at 0 K in r²SCAN+rVV10, by our DFT code, of the elements, the host and any competing phases, each relaxed within its symmetry and searched for lower magnetic states in small cells. Those phases were picked from lists of known and predicted crystals by earlier calculations and learned potentials' estimates, so one may have been missed. Unmeasured cells that seem to be only the host with a little of the guest weren't counted."], "on HSE06": ["Our DFT code then relaxed the perfect cell and six of the defect's structures in HSE06, on the same lattice but without dispersion forces. The perfect cell's atoms moved by up to 0.02 Å, which gained 0.13 eV, and the defect's structures were given the same moves beforehand. The valence-band top and the gap of 1.21 eV are HSE06's by our DFT code for the crystal's own cell, whose atoms were relaxed likewise, but on a k-mesh and with its symmetry kept. That widened the gap by 0.02 eV.", "A carrier that is widely spread in r²SCAN isn't shown to be localised in the hybrid. Such an electron's level is less sure.", "At each structure's end our DFT code searched for a lower electronic state, with the net spin free. The atoms were held in that search, so it can miss a state that is lower only once they have moved. For the states that count it found none more than 0.03 eV lower.", "At a charge of 0 the defect was also relaxed from the structure and spin that it has in DD-RSH-CAM, which gave the state that counts, whose gain on relaxing is from there.", "With r²SCAN+rVV10, VASP also relaxed the states that are stable or nearly so in a larger supercell, of 114 atoms whose images lie 15.4 Å apart, and corrected them likewise. That changed their energies by 0.00 eV at +1. In that cell they and the perfect crystal were last relaxed with four k-points in place of one, which by itself changed their energies by up to 0.01 eV. HSE06 wasn't run in that cell, and its energies at those charges are given the same changes. Any other charge takes the change of the nearest one that was repeated.", "As the Fermi level rises through the gap, the defect's charge goes from +1 to 0. (+1/0) lies 1.06 eV above the valence-band top and 0.15 eV below the conduction-band bottom. No negative state was found to be stable in the gap (though the crossing (0/−1) lies only 0.43 eV inside the conduction band).", "Counting from the valence-band top, the study from r²SCAN+rVV10's energies, in HSE06's gap of 1.19 eV on r²SCAN's structure, has (+1/0) shallow, about 0.03 eV from the conduction-band bottom by a hydrogen-like model.", "At a charge of +1, it has 6 Te at 2.85 Å. At a charge of 0, with one unpaired electron and 77% of the atoms' spin on three Mo, it has 6 Te at 2.84 to 2.88 Å.", "The defect's own relaxation in HSE06 gained 0.03 eV at +1, 0.01 eV at 0 and 0.03 eV at −1.", "The following capture's numbers are only for information, and aren't settled, since a carrier has a wide orbital, which so small a cell confines. At a charge of 0 the defect can capture a hole from the valence-band top, which frees 1.06 eV. The atoms then move, by 3.1 amu^½ Å in mass-weighted distance, and give 0.27 eV to phonons, so the emission peaks at 0.79 eV. By the forces that set off that motion, the phonons' mean energy is 21 meV, and so the Huang–Rhys factor is 13. That makes the band 0.18 eV wide at half its height in the cold, and 0.29 eV at 300 K. The two states' parabolas cross 0.57 eV up, which is the classical barrier to capture without light. Any error in HSE06's gap passes into these energies."], "on DD-RSH-CAM": ["Our DFT code then relaxed the perfect cell and five of the defect's structures in DD-RSH-CAM, on the same lattice but without dispersion forces. The perfect cell's atoms moved by up to 0.02 Å, which gained 0.09 eV, and the defect's structures were given the same moves beforehand. The valence-band top and the gap of 1.14 eV are DD-RSH-CAM's by our DFT code for the crystal's own cell, whose atoms were relaxed likewise, but on a k-mesh and with its symmetry kept. That widened the gap by 0.01 eV. DD-RSH-CAM's share of exact exchange falls from 100% at short range to 6% at long range, which is the inverse of the crystal's electronic permittivity, and is half way between at 0.4 Å. Where a band edge is made of d levels whose shell isn't full, DD-RSH-CAM's gap can be far too wide: by 1 to 3 eV in the monoxides from MnO to NiO (Liu et al., 2020, J. Phys.: Condens. Matter 32, 015502). In our tests it is 0.7 eV too wide in TiO₂, whose shell is empty, and in LiCoO₂, whose cobalt has no moment, it is 6.5 eV where HSE06 gives 4.2.", "A carrier that is widely spread in r²SCAN isn't shown to be localised in the hybrid. Such an electron's level is less sure.", "At each structure's end our DFT code searched for a lower electronic state, with the net spin free. The atoms were held in that search, so it can miss a state that is lower only once they have moved. For the states that count it found none more than 0.03 eV lower.", "With r²SCAN+rVV10, VASP also relaxed the states that are stable or nearly so in a larger supercell, of 114 atoms whose images lie 15.4 Å apart, and corrected them likewise. That changed their energies by 0.00 eV at +1. In that cell they and the perfect crystal were last relaxed with four k-points in place of one, which by itself changed their energies by up to 0.01 eV. DD-RSH-CAM wasn't run in that cell, and its energies at those charges are given the same changes. Any other charge takes the change of the nearest one that was repeated.", "As the Fermi level rises through the gap, the defect's charge goes from +1 to 0. (+1/0) lies 0.98 eV above the valence-band top and 0.16 eV below the conduction-band bottom. No negative state was found to be stable in the gap (though the crossing (0/−1) lies only 0.42 eV inside the conduction band).", "Counting from the valence-band top, the study from r²SCAN+rVV10's energies, in HSE06's gap of 1.2 eV, has (+1/0) shallow, about 0.03 eV from the conduction-band bottom by a hydrogen-like model.", "At a charge of +1, it has 6 Te at 2.85 Å. At a charge of 0, with one unpaired electron and 74% of the atoms' spin on three Mo, it has 6 Te at 2.83 to 2.88 Å.", "The defect's own relaxation in DD-RSH-CAM gained 0.02 eV at +1, 0.12 eV at 0 and 0.02 eV at −1.", "The following capture's numbers are only for information, and aren't settled, since a carrier has a wide orbital, which so small a cell confines. At a charge of 0 the defect can capture a hole from the valence-band top, which frees 0.98 eV. The atoms then move, by 3.4 amu^½ Å in mass-weighted distance, and give 0.34 eV to phonons, so the emission peaks at 0.64 eV. By the forces that set off that motion, the phonons' mean energy is 21 meV, and so the Huang–Rhys factor is 16. That makes the band 0.20 eV wide at half its height in the cold, and 0.32 eV at 300 K. The two states' parabolas cross 0.31 eV up, which is the classical barrier to capture without light. Any error in DD-RSH-CAM's gap passes into these energies."]}, "run_times": ["HSE06 single point, with a search for lower states, in our DFT code (54 atoms): 1,432 s on 8 vCPUs (Intel Xeon).", "HSE06 relaxation, with a search for lower states, in our DFT code, 7 runs (54 to 55 atoms): 411 to 12,751 s each on 8 vCPUs (AMD EPYC, Intel Xeon).", "HSE06 band edges of the host in our DFT code (6 atoms): 5 s on 16 vCPUs (AMD EPYC).", "HSE06 relaxation of the host's own cell in our DFT code (6 atoms): 12 s on 8 vCPUs (AMD EPYC).", "HSE06 band edges of the host in our DFT code (6 atoms): 23 s on 8 vCPUs (Intel Xeon).", "DD-RSH-CAM single point, with a search for lower states, in our DFT code (54 atoms): 838 s on 8 vCPUs (Intel Xeon).", "DD-RSH-CAM relaxation, with a search for lower states, in our DFT code, 6 runs (54 to 55 atoms): 408 to 8,925 s each on 8 vCPUs (AMD EPYC, Intel Xeon).", "DD-RSH-CAM band edges of the host in our DFT code (6 atoms): 8 s on 16 vCPUs (AMD EPYC).", "DD-RSH-CAM relaxation of the host's own cell in our DFT code (6 atoms): 12 s on 8 vCPUs (AMD EPYC).", "DD-RSH-CAM band edges of the host in our DFT code (6 atoms): 22 s on 8 vCPUs (Intel Xeon).", "HSE06 single point, with a search for lower states, in our DFT code (55 atoms): 23 s on one H100.", "DD-RSH-CAM single point, with a search for lower states, in our DFT code (55 atoms): 14 s on one H100.", "HSE06 single point of a reference in our DFT code (1 atoms): 14 s on 8 vCPUs (AMD EPYC).", "r²SCAN+rVV10 single point, with a search for lower states, in our DFT code, 2 runs (54 to 55 atoms): 307 to 716 s each on 8 vCPUs (Intel Xeon).", "r²SCAN+rVV10 single point of a reference in our DFT code (1 atoms): 5 s on 8 vCPUs (Intel Xeon)."]}